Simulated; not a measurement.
{"film": "amorphous In–Ga–Zn oxide (In:Ga:Zn = 10:1:1)", "defect": "an oxygen vacancy", "method": "Plane-wave PAW DFT in VASP 6.6.1, with the potentials In_d, Ga_d_GW, Zn, O and H, at 450 eV, in a periodic amorphous cell of about 72 metal atoms, made self-consistent at the one k-point (¼, ¼, ¼). Each run begins with a rough one in PBEsol, which in a charged cell gives a BRMIX warning, as it starts from neutral atoms. Every run is a single point at a structure that r²SCAN relaxed in our DFT code, in a cell that a learned potential had quenched. A defect's structure is a minimum from a search about one site. It needn't be the lowest there, nor its charge the stable one. The cell has one defect for about 100 O, and a uniform background cancels any charge. Its O are matched to the perfect film's by the least movement, which also names any vacant site, and a distance from the defect is from the nearest of that site and its H. r²SCAN and LAK are meta-GGAs, and HSE06 is a screened hybrid. A hyperfine coupling, as ESR or ENDOR sees it, is between the cell's one unpaired electron and a nucleus, with the atoms at rest, scalar relativity and no spin–orbit coupling. It has an isotropic (Fermi contact) part and a dipolar one, and its principal values include both. The core's polarisation is included for O, and left out for the metals. The nuclear g-factors are 5.586 for ¹H, −0.758 for ¹⁷O, 1.231 for ¹¹⁵In, 1.344 for ⁶⁹Ga and 0.350 for ⁶⁷Zn, from PySCF's table. An atom's spin is that within its own sphere, so the atoms' spins add up to less than one, and H's small sphere holds only about 37% of a neutral H atom's. The spread is the share of the atoms over which the spin lies, by the participation ratio of their spins' sizes. The pattern's standard deviation is that in field of all the ESR lines together, resolved splittings included, from the couplings of all the cell's In, Ga and H, taken as those isotopes, over all directions, at a g of 2 and in a much greater field. It isn't one line's width, and where one nucleus gives most of it, ESR may see separate lines. In, Ga and Zn count as bonded to O within 2.65, 2.35 and 2.5 Å, and to H within 2.45, 2.2 and 2.25, and H to O within 1.3.", "film's_making": "The film is modelled by 7 cubic, periodic and stoichiometric cells of 177 atoms, with no surface and no hydrogen of their own. A learned potential cooled each from a melt, at 30 K/ps from 1,900 to 700 K, at no pressure. Most compositions were cooled more slowly, but those like this one then tend to crystallise. 1 more of this film's cells was dropped for beginning to crystallise. r²SCAN relaxed the cells to zero pressure, though a cube keeps a shear stress of about 1 GPa, and aged them: it put a vacancy (neutral, and +2) or a proton at each O, or a hydride beside each metal atom, relaxed, undid that and relaxed again, and kept any form that was over 0.04 eV lower with no O–O or metal–metal bond. A wider search can still find lower ones. A sputtered or ALD film isn't made so, and its structure may differ.", "known_errors": "Such a form is almost never the stable one, and many sites have none. Of about 2,100, 99% lay over the mean of the two neighbouring charges in HSE06, and a neutral H atom by 1.7 to 3.2 eV. In eight small radicals in r²SCAN, each element's largest principal values were on average within 3% of those of PySCF with all electrons. In another, whose spin lies in a p orbital of O, r²SCAN's isotropic part there was 50% too large, and HSE06's 4%. At a Zn with spin in its d shell, the core's term that is left out can exceed the isotropic coupling. In six defects' cells in r²SCAN, four k-points moved the largest isotropic coupling by at most 3%, though in three the gap closed, so a larger cell, which wasn't tried, might not hold the electron so. LAK's and HSE06's values are at r²SCAN's structure, and would differ at their own. No second code has repeated a film.", "lab_check": "Against the largest principal values at ten nuclei, of interstitial Zn in ZnSe, H in CaF₂, muonium in MgO and the radicals ZnH, GaO and InO, HSE06's median miss was 5%, with eight within 30%, which passes our bars of 15% and three quarters. r²SCAN's was 5%, and LAK's 6%. But the only Ga and In among them, in GaO and InO, were 46 and 68% too small in HSE06, 30 and 44% in r²SCAN, and 10 and 12% in LAK. We found no measured coupling of a vacancy, or in a film.", "series": "Hyperfine couplings: oxygen vacancies in amorphous In–Ga–Zn oxide (In:Ga:Zn = 10:1:1)", "cell": {"name": "cell 5, site 176", "atoms_with_no_defect": "In60 Ga6 Zn6 O105", "side_Å": 13.35, "film's_density_g/cm³": 6.57}, "charge": "+1", "metals_about_the_vacant_site_in_the_perfect_film": "In2Ga", "atoms_within_4_Å_of_the_defect_or_described_below,_by_their_numbers_in_this_cell,_xyz_in_Å": "the vacant site: 0.00 0.00 0.00; In 56: -1.65 -0.33 0.50; In 55: 1.33 1.26 1.21; O 132: 2.33 0.14 -0.30; O 162: -1.06 -2.17 1.39; Ga 63: 1.91 -0.46 -2.01; O 134: 0.70 -0.07 2.78; O 90: 0.60 0.52 -2.93; O 154: -0.32 2.46 1.79; O 94: -2.80 1.53 0.13; In 48: 0.87 -2.13 2.22; O 133: 1.08 -2.12 -2.15; O 122: -2.53 -0.02 2.39; In 40: -1.53 3.18 0.06; O 79: 2.58 -2.35 0.86; O 140: -3.42 -1.06 -0.49; O 112: 2.30 2.86 0.29; O 143: -0.16 3.47 -1.45; In 3: -1.14 1.10 3.63; In 44: -1.91 -4.00 0.68; In 19: -2.44 -1.96 3.38", "about_this_form": ["In r²SCAN this form's highest filled level lies over the conduction edge or within 0.6 eV of it, so in a larger cell the band may take its electrons."], "electrons": "one more than O²⁻, OH⁻, H⁻ and H₂ need", "spin's_spread": {"r²SCAN": 0.034, "LAK": 0.032, "HSE06": 0.027}, "atom_with_the_most_spin_in_its_sphere": {"r²SCAN": "In 56", "LAK": "In 56", "HSE06": "In 56"}, "nuclei,_which_are_any_H_and_the_atoms_with_the_most_spin_or_contact_density": [{"nucleus": "¹¹⁵In of atom 56", "neighbours": "O at 2.11, 2.13, 2.16 and 2.22 Å; nearest metal In at 3.13 Å", "from_the_defect_Å": 1.75, "in_the_perfect_film": "O at 2.04, 2.06, 2.12, 2.13 and 2.15 Å; nearest metal In at 3.12 Å", "moved_from_there_Å": 0.27, "spin_in_s,_p_and_d": {"r²SCAN": "0.139 0.088 0.003", "LAK": "0.150 0.095 -0.001", "HSE06": "0.164 0.087 0.006"}, "isotropic_coupling_MHz": {"r²SCAN": 4362, "LAK": 4554, "HSE06": 4643}, "principal_values_MHz": {"r²SCAN": [4273, 4279, 4535], "LAK": [4455, 4467, 4741], "HSE06": [4546, 4556, 4827]}}, {"nucleus": "¹⁷O of atom 94", "neighbours_(and_how_many_O_each_metal_has)": "In at 2.08 Å (5 O), In at 2.19 Å (5 O), In at 2.22 Å (4 O), In at 2.43 Å (5 O)", "from_the_defect_Å": 3.19, "in_the_perfect_film": "In at 2.04 Å (5 O), In at 2.09 Å (5 O), In at 2.12 Å (5 O)", "moved_from_there_Å": 0.28, "spin_in_s,_p_and_d": {"r²SCAN": "0.007 0.077 0.000", "LAK": "0.007 0.081 0.000", "HSE06": "0.007 0.077 0.000"}, "isotropic_coupling_MHz": {"r²SCAN": -58.1, "LAK": -60.9, "HSE06": -61.0}, "principal_values_MHz": {"r²SCAN": [-43.1, -43.3, -87.9], "LAK": [-46.4, -46.6, -89.7], "HSE06": [-45.4, -45.8, -91.9]}}, {"nucleus": "¹⁷O of atom 162", "neighbours_(and_how_many_O_each_metal_has)": "In at 2.09 Å (5 O), In at 2.13 Å (4 O), In at 2.14 Å (5 O), In at 2.43 Å (7 O)", "from_the_defect_Å": 2.78, "in_the_perfect_film": "In at 2.12 Å (5 O), In at 2.15 Å (5 O), In at 2.15 Å (5 O), In at 2.31 Å (6 O)", "moved_from_there_Å": 0.15, "spin_in_s,_p_and_d": {"r²SCAN": "0.007 0.062 0.000", "LAK": "0.007 0.068 0.000", "HSE06": "0.008 0.062 0.000"}, "isotropic_coupling_MHz": {"r²SCAN": -64.8, "LAK": -66.8, "HSE06": -68.0}, "principal_values_MHz": {"r²SCAN": [-52.5, -52.9, -88.8], "LAK": [-54.5, -55.0, -91.0], "HSE06": [-55.4, -55.9, -92.6]}}, {"nucleus": "¹¹⁵In of atom 55", "neighbours": "O at 2.08, 2.12, 2.13, 2.16 and 2.19 Å; nearest metal In at 3.07 Å", "from_the_defect_Å": 2.2, "in_the_perfect_film": "O at 2.09, 2.14, 2.18, 2.21, 2.24 and 2.31 Å; nearest metal Ga at 3.09 Å", "moved_from_there_Å": 0.08, "spin_in_s,_p_and_d": {"r²SCAN": "0.004 0.006 0.005", "LAK": "0.003 0.005 0.006", "HSE06": "0.005 0.007 0.005"}, "isotropic_coupling_MHz": {"r²SCAN": 123, "LAK": 77, "HSE06": 138}, "principal_values_MHz": {"r²SCAN": [111, 114, 146], "LAK": [64, 67, 101], "HSE06": [124, 127, 164]}}, {"nucleus": "¹¹⁵In of atom 44", "neighbours": "O at 2.10, 2.11, 2.13, 2.14 and 2.26 Å; nearest metal In at 3.15 Å", "from_the_defect_Å": 4.48, "in_the_perfect_film": "O at 2.11, 2.14, 2.14, 2.15 and 2.26 Å; nearest metal In at 3.19 Å", "moved_from_there_Å": 0.09, "spin_in_s,_p_and_d": {"r²SCAN": "0.003 0.002 0.001", "LAK": "0.002 0.002 0.001", "HSE06": "0.003 0.002 0.001"}, "isotropic_coupling_MHz": {"r²SCAN": 76.2, "LAK": 59.1, "HSE06": 70.2}, "principal_values_MHz": {"r²SCAN": [73.7, 73.8, 80.9], "LAK": [56.7, 56.8, 63.8], "HSE06": [67.7, 67.8, 75.2]}}, {"nucleus": "¹¹⁵In of atom 19", "neighbours": "O at 2.11, 2.18, 2.28, 2.31, 2.35, 2.43 and 2.58 Å; nearest metal In at 3.03 Å", "from_the_defect_Å": 4.6, "in_the_perfect_film": "O at 2.13, 2.21, 2.28, 2.30, 2.31 and 2.36 Å; nearest metal In at 3.05 Å", "moved_from_there_Å": 0.05, "spin_in_s,_p_and_d": {"r²SCAN": "0.002 0.000 0.000", "LAK": "0.002 0.000 0.000", "HSE06": "0.002 0.000 0.000"}, "isotropic_coupling_MHz": {"r²SCAN": 73.4, "LAK": 54.9, "HSE06": 65.4}, "principal_values_MHz": {"r²SCAN": [72.8, 73.2, 74.2], "LAK": [54.3, 54.7, 55.7], "HSE06": [64.8, 65.2, 66.3]}}], "ESR_pattern's_standard_deviation_mT": {"whole": {"r²SCAN": 448.3, "LAK": 467.7, "HSE06": 477.1}, "without_the_nucleus_that_adds_most": {"r²SCAN": 21.6, "LAK": 15.5, "HSE06": 21.0}}, "run_times": ["r²SCAN single point with spin, and hyperfine couplings, in VASP (176 atoms): 2,735 s on 16 vCPUs (AMD EPYC).", "LAK single point with spin, and hyperfine couplings, in VASP (176 atoms): 3,080 s on 16 vCPUs (AMD EPYC).", "HSE06 single point with spin, and hyperfine couplings, in VASP (176 atoms): 3,959 s on 32 vCPUs (AMD EPYC)."]}